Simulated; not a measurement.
{"material": "amorphous Ta₀.₇Ca₀.₃O₁.₂₅N₀.₅₃ on monolayer MoS₂", "family": "amorphous insulators on monolayer channels", "design": {"channel": "MoS2", "host": "Ta", "guest": "Ca", "share": 0.3, "nitrogen": 0.3}, "what": "one periodic stack of amorphous Ta₀.₇Ca₀.₃O₁.₂₅N₀.₅₃ and monolayer MoS₂, with two interfaces", "formula": "Ca12Mo12Ta28H8N22O53S24", "method": "A stack is periodic, with one perfect trigonal prismatic sheet of 12 formula units between the two faces of a film of the insulator. The film was melted and quenched alone by the learned potential PET-MAD, with every mass set to 25 u, and four hydrogens on each face, which extra anions balance (two H₂O in an oxide). Restraints kept it within 21 Å, the anions apart, and each hydrogen on an anion near its face. That potential, with D3's dispersion, laid the sheet on the film and set the stack's height. Then r²SCAN+rVV10 relaxed its atoms for up to about eight steps at Γ, and r²SCAN at one other k-point lined up the sheet and the film's middle by the potentials at their atoms. The insulator's edges are medians over 6 cells of the glass alone, which PET-MAD quenched and r²SCAN relaxed. They are from PBE0 with 1/ε∞ of exact exchange, in one snapshot of PET-MAD's zero-point and 300 K vibrations. The sheet is cut from the 2H crystal, as r²SCAN+rVV10 relaxes that. Its edges are the free sheet's in HSE06, each moved as spin–orbit coupling moves r²SCAN's. The code is our DFT code, but for the crystal, the spin–orbit shifts and the glass's ε∞, which are VASP's.", "check_against_measurements": {"summary": "This method failed its check, against 20 barriers for holes by photoemission on MoS₂ and WS₂ of one or more layers. A change of insulator was 1.31 eV off (root mean square), where 0.5 was allowed and predicting no change gives 1.28. The values were 1.0 eV off, and the worst, one each of TiO₂ and ZnO, 2.5 eV. Three changes of channel on silica were 0.95 eV off, against 0.57. Six conduction edges by internal photoemission were from 0.4 eV too low to 1.4 eV too high. These figures are from before hydrogen was tethered to the anions in the melt. The channel's gap, which the barrier for electrons subtracts, is unchecked, as are the density, the permittivity and the bonds.", "properties": {}}, "caveats": ["The barriers rest on the dipoles of the film's faces, which the potential and the assumed amount of hydrogen set, and the standard errors leave that out. The potential feels no long-range field, and nothing keeps a film unpolarised. So a stack's barriers are for the film's middle, between faces whose own can differ by 2 eV. An insulator that is grown on a sheet may meet it quite differently, and its screening of the sheet's gap isn't included.", "A stack has a gap if r²SCAN gives it over 0.3 eV at its one k-point. The others are averaged in, and the mean is unsound if they are the majority.", "By our own rule, a cell is partly crystallised if its cations' strongest Bragg peak is over half a perfect crystal's. Glassy ones have 0.15 to 0.4 of it, and some lie between.", "The hybrid's gaps of these glasses can miss those of real films by about 2 eV either way. Silica's is 9.9 eV against a measured 8.9 (Afanas'ev and Stesmans, 2000).", "The quick quench leaves defects in some films, such as molecules of water, or silicon with under four anions."], "this_stack": {"electron_barrier_ev": 1.427, "hole_barrier_ev": 0.684, "r2scan_gap_at_one_k_point_ev": 1.938}, "mean_of_all_stacks": {"electron_barrier_ev": 1.425, "hole_barrier_ev": 0.685, "percent_with_a_gap": 100.0}, "partly_crystallised": false, "strongest_bragg_peak_of_the_cations": 0.302, "closest_pair_across_without_hydrogen": {"atoms": "S–O", "angstrom": 2.99}, "hydrogens_on_no_anion": 0, "oxygens_with_two_or_more_hydrogens": 1, "quench_ps": 14.7, "structure_from_learned_potential": {"lattice_angstrom": [[11.0, 0.0, 0.0], [-5.5, 9.526, 0.0], [0.0, 0.0, 25.108]], "sites_fractional": [["Mo", 0.1717, 0.645, 0.0574], ["S", 0.8385, 0.3138, 0.9969], ["S", 0.8396, 0.3144, 0.1197], ["Mo", 0.3401, 0.9786, 0.0584], ["S", 0.005, 0.6451, 0.9951], ["S", 0.0052, 0.6449, 0.1179], ["Mo", 0.1723, 0.1459, 0.057], ["S", 0.8388, 0.813, 0.9948], ["S", 0.8381, 0.8122, 0.1186], ["Mo", 0.3379, 0.4799, 0.057], ["S", 0.0047, 0.1464, 0.9953], ["S", 0.0052, 0.1459, 0.1187], ["Mo", 0.5055, 0.8126, 0.0577], ["S", 0.1707, 0.4793, 0.9954], ["S", 0.1719, 0.4796, 0.1195], ["Mo", 0.5061, 0.3133, 0.0574], ["S", 0.1748, 0.9776, 0.9967], ["S", 0.1713, 0.9791, 0.1192], ["Mo", 0.6718, 0.6463, 0.0568], ["S", 0.3393, 0.3133, 0.9952], ["S", 0.3381, 0.313, 0.1189], ["Mo", 0.838, 0.9787, 0.0571], ["S", 0.505, 0.6467, 0.9952], ["S", 0.5055, 0.6458, 0.1192], ["Mo", 0.6727, 0.1459, 0.0584], ["S", 0.3384, 0.8119, 0.9961], ["S", 0.3386, 0.8117, 0.12], ["Mo", 0.838, 0.4798, 0.0573], ["S", 0.5068, 0.1456, 0.9966], ["S", 0.5062, 0.1474, 0.1202], ["Mo", 0.0045, 0.8112, 0.0569], ["S", 0.6717, 0.4796, 0.9952], ["S", 0.672, 0.4809, 0.1192], ["Mo", 0.0057, 0.3138, 0.0576], ["S", 0.6719, 0.98, 0.9956], ["S", 0.6731, 0.9791, 0.1198], ["O", 0.4125, 0.069, 0.3333], ["O", 0.4085, 0.8407, 0.7558], ["O", 0.3822, 0.9087, 0.8748], ["Ta", 0.8835, 0.7164, 0.6749], ["Ta", 0.7179, 0.3265, 0.5931], ["Ta", 0.6672, 0.1368, 0.4769], ["Ca", 0.3828, 0.5231, 0.5484], ["Ca", 0.3653, 0.1901, 0.7472], ["N", 0.7578, 0.7671, 0.7069], ["O", 0.3245, 0.9942, 0.689], ["O", 0.3596, 0.3067, 0.8206], ["O", 0.4316, 0.1628, 0.8793], ["O", 0.6009, 0.5809, 0.4146], ["O", 0.2729, 0.7465, 0.2562], ["O", 0.2287, 0.6008, 0.5055], ["O", 0.5611, 0.7155, 0.7863], ["Ca", 0.5997, 0.1051, 0.8476], ["N", 0.747, 0.5564, 0.5916], ["N", 0.0267, 0.7825, 0.7264], ["O", 0.0662, 0.8186, 0.8791], ["O", 0.5832, 0.2403, 0.7834], ["Ta", 0.6058, 0.8739, 0.5497], ["O", 0.2513, 0.2778, 0.7005], ["Ta", 0.0967, 0.5372, 0.6336], ["N", 0.6427, 0.9547, 0.4796], ["O", 0.1315, 0.688, 0.8025], ["N", 0.2366, 0.7773, 0.3702], ["O", 0.7733, 0.7338, 0.3526], ["O", 0.1917, 0.271, 0.4248], ["O", 0.5472, 0.9828, 0.2481], ["Ta", 0.8006, 0.7226, 0.5519], ["Ta", 0.2376, 0.6504, 0.4289], ["N", 0.7631, 0.0129, 0.7265], ["O", 0.163, 0.094, 0.8921], ["O", 0.7235, 0.3674, 0.509], ["Ta", 0.8742, 0.7735, 0.2828], ["Ta", 0.1261, 0.7164, 0.3028], ["Ca", 0.2862, 0.1522, 0.5021], ["Ta", 0.3786, 0.4222, 0.4114], ["Ta", 0.6593, 0.4622, 0.4614], ["O", 0.7268, 0.5703, 0.2759], ["O", 0.8353, 0.3243, 0.7542], ["O", 0.9937, 0.2695, 0.3579], ["O", 0.894, 0.8665, 0.8128], ["O", 0.5524, 0.4201, 0.7273], ["Ta", 0.3518, 0.9675, 0.4008], ["N", 0.953, 0.1278, 0.6478], ["O", 0.7889, 0.001, 0.5763], ["O", 0.0312, 0.3752, 0.6863], ["N", 0.7313, 0.4379, 0.3921], ["O", 0.3603, 0.8489, 0.4603], ["N", 0.8529, 0.9066, 0.251], ["N", 0.8438, 0.2477, 0.4407], ["Ta", 0.2497, 0.8452, 0.7353], ["O", 0.0598, 0.2845, 0.8296], ["Ca", 0.432, 0.6631, 0.7033], ["Ta", 0.8422, 0.2038, 0.697], ["N", 0.5333, 0.2917, 0.6166], ["N", 0.3616, 0.5843, 0.4099], ["O", 0.7438, 0.2426, 0.3184], ["O", 0.3203, 0.5223, 0.8815], ["Ta", 0.6565, 0.527, 0.3465], ["Ta", 0.1513, 0.2836, 0.6451], ["N", 0.0046, 0.7274, 0.2346], ["N", 0.457, 0.3829, 0.4767], ["N", 0.7132, 0.2011, 0.6507], ["Ca", 0.9738, 0.4849, 0.5011], ["O", 0.9709, 0.9081, 0.5173], ["Ta", 0.8995, 0.373, 0.3625], ["Ta", 0.7339, 0.8698, 0.782], ["Ta", 0.2389, 0.798, 0.5307], ["O", 0.1908, 0.6621, 0.6935], ["Ta", 0.7174, 0.4157, 0.7574], ["Ca", 0.6483, 0.8207, 0.4057], ["N", 0.7926, 0.5073, 0.6859], ["N", 0.9987, 0.5268, 0.3149], ["O", 0.2232, 0.0096, 0.4272], ["O", 0.8327, 0.568, 0.8045], ["Ta", 0.2599, 0.3978, 0.8269], ["Ta", 0.7793, 0.9218, 0.6582], ["O", 0.8387, 0.259, 0.8757], ["N", 0.2222, 0.9607, 0.7943], ["O", 0.1241, 0.6973, 0.5907], ["O", 0.9976, 0.1665, 0.505], ["Ta", 0.9814, 0.1793, 0.4275], ["O", 0.0396, 0.8308, 0.3282], ["Ta", 0.0012, 0.7592, 0.8066], ["O", 0.2831, 0.5209, 0.7714], ["O", 0.4162, 0.8239, 0.5653], ["Ca", 0.3833, 0.7246, 0.8351], ["O", 0.6379, 0.1415, 0.5534], ["Ta", 0.9899, 0.0552, 0.5655], ["O", 0.0523, 0.5016, 0.4173], ["Ta", 0.5756, 0.0641, 0.3113], ["O", 0.8977, 0.9937, 0.412], ["O", 0.5617, 0.9429, 0.3646], ["N", 0.903, 0.8557, 0.6157], ["O", 0.092, 0.727, 0.4796], ["O", 0.2944, 0.9818, 0.5475], ["N", 0.624, 0.7129, 0.5382], ["O", 0.4553, 0.4029, 0.3442], ["Ca", 0.9496, 0.0672, 0.8728], ["Ta", 0.59, 0.4639, 0.6514], ["Ca", 0.9903, 0.8345, 0.425], ["O", 0.926, 0.4235, 0.5901], ["O", 0.8114, 0.642, 0.4821], ["O", 0.591, 0.8517, 0.6379], ["Ca", 0.4543, 0.0336, 0.6182], ["O", 0.5157, 0.1298, 0.4399], ["Ta", 0.2576, 0.977, 0.8678], ["N", 0.1811, 0.1922, 0.5837], ["N", 0.2172, 0.4781, 0.6122], ["O", 0.4817, 0.5424, 0.634], ["Ca", 0.0643, 0.4832, 0.7674], ["O", 0.7228, 0.9755, 0.8383], ["H", 0.0642, 0.8046, 0.2081], ["H", 0.8362, 0.978, 0.2327], ["H", 0.3687, 0.8222, 0.2485], ["H", 0.9587, 0.6355, 0.2142], ["H", 0.4241, 0.2401, 0.8618], ["H", 0.8648, 0.3135, 0.9083], ["H", 0.9278, 0.2844, 0.8558], ["H", 0.231, 0.1787, 0.9098]]}, "structure_after_r2scan": {"lattice_angstrom": [[11.0, 0.0, 0.0], [-5.5, 9.526, 0.0], [0.0, 0.0, 25.108]], "sites_fractional": [["Mo", 0.1937, 0.6, 0.0577], ["S", 0.8606, 0.2664, 0.997], ["S", 0.8593, 0.2676, 0.1209], ["Mo", 0.3614, 0.9333, 0.0576], ["S", 0.0269, 0.5995, 0.995], ["S", 0.0271, 0.6007, 0.1192], ["Mo", 0.1933, 0.1005, 0.0574], ["S", 0.8593, 0.7673, 0.995], ["S", 0.8597, 0.766, 0.1195], ["Mo", 0.3598, 0.4339, 0.058], ["S", 0.0239, 0.1009, 0.9966], ["S", 0.0268, 0.0992, 0.1206], ["Mo", 0.5266, 0.7663, 0.0579], ["S", 0.192, 0.432, 0.9961], ["S", 0.1943, 0.4347, 0.1208], ["Mo", 0.5268, 0.2664, 0.0576], ["S", 0.1957, 0.9343, 0.9954], ["S", 0.1937, 0.9335, 0.1192], ["Mo", 0.6931, 0.6, 0.0574], ["S", 0.3605, 0.2683, 0.9958], ["S", 0.3599, 0.2663, 0.1198], ["Mo", 0.859, 0.9328, 0.0583], ["S", 0.526, 0.5998, 0.9955], ["S", 0.5273, 0.6001, 0.1202], ["Mo", 0.6929, 0.0997, 0.0586], ["S", 0.3605, 0.7658, 0.9955], ["S", 0.3603, 0.7667, 0.1201], ["Mo", 0.8599, 0.4339, 0.0578], ["S", 0.5285, 0.1001, 0.9955], ["S", 0.5262, 0.1001, 0.1204], ["Mo", 0.0266, 0.7668, 0.0568], ["S", 0.6932, 0.433, 0.9952], ["S", 0.693, 0.4336, 0.1199], ["Mo", 0.0268, 0.2674, 0.0592], ["S", 0.6931, 0.9337, 0.9959], ["S", 0.6927, 0.9325, 0.1207], ["O", 0.409, 0.0889, 0.3342], ["O", 0.4056, 0.8549, 0.7577], ["O", 0.3745, 0.9079, 0.8771], ["Ta", 0.8798, 0.7262, 0.6703], ["Ta", 0.7152, 0.3422, 0.5969], ["Ta", 0.6608, 0.1595, 0.4793], ["Ca", 0.3752, 0.5416, 0.5464], ["Ca", 0.3583, 0.2027, 0.7457], ["N", 0.7561, 0.7757, 0.7044], ["O", 0.3198, 0.0066, 0.6894], ["O", 0.3502, 0.31, 0.8214], ["O", 0.431, 0.1625, 0.877], ["O", 0.5943, 0.5966, 0.4152], ["O", 0.2678, 0.7635, 0.2575], ["O", 0.2165, 0.619, 0.5065], ["O", 0.5581, 0.7269, 0.7844], ["Ca", 0.5909, 0.1052, 0.839], ["N", 0.7485, 0.5865, 0.5945], ["N", 0.0224, 0.7855, 0.723], ["O", 0.0558, 0.8216, 0.8766], ["O", 0.5748, 0.2466, 0.7776], ["Ta", 0.5985, 0.8914, 0.5493], ["O", 0.2449, 0.2933, 0.7001], ["Ta", 0.0914, 0.5521, 0.634], ["N", 0.6343, 0.9763, 0.4804], ["O", 0.1251, 0.6944, 0.8012], ["N", 0.2274, 0.7955, 0.3716], ["O", 0.7686, 0.7485, 0.3523], ["O", 0.1839, 0.2923, 0.4261], ["O", 0.5388, 0.9939, 0.25], ["Ta", 0.7952, 0.7449, 0.5494], ["Ta", 0.2299, 0.6687, 0.4303], ["N", 0.7641, 0.0242, 0.7259], ["O", 0.1668, 0.0954, 0.8961], ["O", 0.7108, 0.3811, 0.5115], ["Ta", 0.8653, 0.7843, 0.2813], ["Ta", 0.1196, 0.7353, 0.3032], ["Ca", 0.288, 0.1696, 0.5022], ["Ta", 0.3709, 0.4423, 0.4119], ["Ta", 0.649, 0.4756, 0.462], ["O", 0.7156, 0.5829, 0.2757], ["O", 0.8311, 0.3319, 0.7546], ["O", 0.987, 0.2896, 0.3588], ["O", 0.896, 0.8781, 0.8084], ["O", 0.5508, 0.4376, 0.726], ["Ta", 0.3475, 0.986, 0.4014], ["N", 0.9482, 0.143, 0.6456], ["O", 0.7826, 0.0103, 0.5769], ["O", 0.0262, 0.3883, 0.6859], ["N", 0.7229, 0.4523, 0.393], ["O", 0.3518, 0.8657, 0.4614], ["N", 0.8432, 0.9143, 0.2474], ["N", 0.8355, 0.2667, 0.4411], ["Ta", 0.2456, 0.856, 0.7349], ["O", 0.0553, 0.2904, 0.8359], ["Ca", 0.4225, 0.673, 0.704], ["Ta", 0.8379, 0.2158, 0.6965], ["N", 0.5283, 0.3106, 0.6152], ["N", 0.3577, 0.6064, 0.4126], ["O", 0.7378, 0.2601, 0.3187], ["O", 0.3236, 0.5321, 0.8842], ["Ta", 0.6479, 0.5413, 0.3467], ["Ta", 0.1471, 0.2998, 0.6439], ["N", 0.994, 0.7343, 0.233], ["N", 0.4483, 0.404, 0.4781], ["N", 0.7028, 0.2092, 0.6528], ["Ca", 0.9606, 0.5107, 0.5015], ["O", 0.9641, 0.9242, 0.5152], ["Ta", 0.8912, 0.3915, 0.3636], ["Ta", 0.7322, 0.8798, 0.7804], ["Ta", 0.2312, 0.8149, 0.5323], ["O", 0.1946, 0.6725, 0.6942], ["Ta", 0.7113, 0.4236, 0.754], ["Ca", 0.6411, 0.8378, 0.4076], ["N", 0.7869, 0.5059, 0.6814], ["N", 0.9884, 0.5475, 0.3165], ["O", 0.2186, 0.0294, 0.4264], ["O", 0.8234, 0.5753, 0.8024], ["Ta", 0.2548, 0.4046, 0.8306], ["Ta", 0.7755, 0.9342, 0.6567], ["O", 0.8168, 0.2898, 0.8694], ["N", 0.2186, 0.9678, 0.7939], ["O", 0.1146, 0.7138, 0.5928], ["O", 0.9861, 0.1817, 0.5057], ["Ta", 0.9733, 0.1977, 0.428], ["O", 0.0354, 0.8507, 0.3256], ["Ta", 0.9931, 0.7615, 0.8043], ["O", 0.2766, 0.5278, 0.7752], ["O", 0.4081, 0.8382, 0.5663], ["Ca", 0.3803, 0.7303, 0.8355], ["O", 0.6378, 0.157, 0.5562], ["Ta", 0.9862, 0.0719, 0.5649], ["O", 0.0425, 0.5225, 0.4185], ["Ta", 0.5706, 0.0818, 0.3121], ["O", 0.8905, 0.0125, 0.4115], ["O", 0.5536, 0.9647, 0.3679], ["N", 0.9027, 0.8725, 0.6143], ["O", 0.0853, 0.7506, 0.4813], ["O", 0.2906, 0.9995, 0.5495], ["N", 0.618, 0.7322, 0.5343], ["O", 0.4458, 0.4259, 0.3439], ["Ca", 0.9566, 0.0667, 0.8694], ["Ta", 0.5853, 0.4825, 0.6501], ["Ca", 0.9867, 0.8546, 0.4235], ["O", 0.9209, 0.4384, 0.5896], ["O", 0.8064, 0.6531, 0.4834], ["O", 0.587, 0.8625, 0.6379], ["Ca", 0.4501, 0.0523, 0.6187], ["O", 0.505, 0.1495, 0.4443], ["Ta", 0.2516, 0.9763, 0.8678], ["N", 0.1768, 0.2074, 0.5828], ["N", 0.2083, 0.4914, 0.6102], ["O", 0.4716, 0.5555, 0.6335], ["Ca", 0.0589, 0.4892, 0.7681], ["O", 0.7281, 0.9868, 0.8379], ["H", 0.0527, 0.8051, 0.2046], ["H", 0.8176, 0.9832, 0.232], ["H", 0.3637, 0.8397, 0.2497], ["H", 0.9459, 0.6376, 0.2161], ["H", 0.423, 0.2403, 0.861], ["H", 0.8371, 0.3318, 0.9044], ["H", 0.9047, 0.2943, 0.8572], ["H", 0.2417, 0.1839, 0.9091]]}, "definitions": "The barrier for holes is the channel's valence edge less the insulator's, and that for electrons is the insulator's conduction edge less the channel's. By our own rule, the glass's valence edge passes over one filled level for every 20 anions, which in oxides usually puts it 0.2 to 0.7 eV under the highest, and with nitrogen can put it further. Its conduction edge passes over up to as many empty levels that are spread over fewer than ten atoms.", "run_times": ["r²SCAN and HSE06 on the channel in our DFT code, 2 runs (3 to 12 atoms): 8 to 30 s each on 16 vCPUs (AMD EPYC, Intel Xeon).", "melt, quench and vibrations of the glass with PET-MAD, 6 runs (103 atoms): 1,207 to 2,504 s each on 4 vCPUs (AMD EPYC, Intel Xeon).", "r²SCAN relaxation of the glass in our DFT code, 6 runs (103 atoms): 112 to 318 s each on 16 vCPUs (AMD EPYC, Intel Xeon).", "levels of the glass in our DFT code, once with HSE06 and twice with dielectric-dependent PBE0, 6 runs (103 atoms): 246 to 1,634 s each on 16 vCPUs (AMD EPYC, Intel Xeon).", "melt and quench of the film with PET-MAD, 16 runs (123 atoms): 855 to 2,671 s each on 4 vCPUs (AMD EPYC, Intel Xeon).", "relaxation of the sheet on the film with PET-MAD and D3, 16 runs (159 atoms): 214 to 642 s each on 4 vCPUs (AMD EPYC, Intel Xeon).", "r²SCAN+rVV10 relaxation of the stack in our DFT code, 16 runs (159 atoms): 57 to 133 s each on 16 vCPUs (AMD EPYC, Intel Xeon)."]}